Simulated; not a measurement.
{"material": "A free film of wurtzite (P6₃mc) GaN with (0001) faces, 6 layers of cations thick, in a 2×2 cell, at its crystal's own lattice, with 2 × (NH2⁻ added on the polarisation's positive face and H⁺ added on its negative one) in the cell", "series": ["A free film of a compound in the phase wurtzite (P6₃mc) with (0001) faces, 6 layers of cations thick, in a 2×2 cell, at its crystal's own lattice, with 2 × (NH2⁻ added on the polarisation's positive face and H⁺ added on its negative one) in the cell. What changes is the compound.", "A free film of wurtzite (P6₃mc) GaN with (0001) faces, 6 layers of cations thick, in a 2×2 cell, at its crystal's own lattice. What changes is what cancels the polarisation's bound charge.", "A free film of wurtzite (P6₃mc) GaN with (0001) faces, 6 layers of cations thick, in a 2×2 cell, at its crystal's own lattice, with n × (NH2⁻ added on the polarisation's positive face and H⁺ added on its negative one) in the cell. What changes is the number n."], "method": "Plane-wave PAW DFT in VASP 6.6.1, with static nuclei and a 600 eV cutoff, on a neutral periodic film of Ga24N26H6 with 14 Å of vacuum and a dipole correction. It was cut from the crystal's r²SCAN+rVV10 structure (indexed on a cell of 3.185, 3.185 and 5.188 Å at 90.0°, 90.0° and 120.0°), with a face of 6.369 × 6.369 Å at 60.0°. Energies are on a 3×3 k-mesh. There is no vibrational energy, substrate or electrode. The learned potential PET-MAD, with an electrostatic term of ours, relaxed 942 arrangements of a face on 1 cut of the crystal, with the inside held, and then 30 whole films. It also relaxed 1 start made from the forms that like films take at another thickness or strain, in a smaller cell or in a like compound. With steps from PET-MAD, r²SCAN+rVV10 relaxed 2 structures, and this is the lowest that keeps the phase. The others ended +0.07 eV from it. No larger cell was searched, and no other phase unless this film or a like one fell into it. Its cations were cut only as they can be in the face's smallest cell. Every atom was free, with no symmetry. The other functionals' values are single points on that structure and on its crystal's. By our own marks, a film keeps its phase if at most a twentieth of its middle layers' bonds break, as few are new, and as vectors they lie within 0.28 Å of the crystal's on average. A bond that moves by over 1.2 Å counts as broken.", "known_errors": ["We have no measured energy for this sort of ending.", "The crystals' ionisation energies in HSE06, one-shot or self-consistent, against 9 from photoemission on oxides and GaN: 7% off on average (our mark is 10%), and 3 are too large in size; the changes between them are 71% off (mark 50%), and 24 of 27 go the right way. This missed our marks.", "A search with twice the effort, from another seed, found a lower form, by over 0.02 J/m², in 3 of 34 films with an ending or moved ions that keep their phase. The largest gain was 0.09 J/m², or 8% of their mean surface energy.", "The records give the forms so found, but a film with no such start may have missed as much.", "With hydrogen on the faces, the levels depend on which of several nearly tied arrangements is lowest. In 33 of our first 94 watered films with several forms, those within 0.1 eV of each other differed by over 0.5 eV in the vacuum's step, and by up to 1.9 eV, or 30% of an ionisation energy.", "In PBEsol, Quantum ESPRESSO's energies for each area differ from VASP's by 1.1% on average, in 82 of our bare films.", "On average over the 22 of our bare GaN films that had both, one-shot HSE06 differs from self-consistent HSE06 by 0.2% in the energy for each area, +0.15 eV (+2.4%) in the ionisation energy and -0.00 eV (-0.1%) in the gap."], "doubts": ["Some of these results are doubtful; see the notes after them."], "thickness_at_the_crystal's_density_nm": 1.56, "r²SCAN+rVV10_phase": "Of the 48 bonds that its middle has as cut, it has broken 0, and it has made 0 new. As vectors they lie 0.09 Å from the crystal's. The coordination there is 3.9. So it keeps its phase.", "energies": {"about": "The film's energy over that of its crystal and the gases, for the area of its two faces, so it's their mean. The cell takes up 2 NH3, as free molecules at 0 K.", "excess_energy_J_per_m2": {"r²SCAN+rVV10": 1.38, "r²SCAN": 1.233, "PBEsol": 1.134, "LDA": 1.121, "spread_as_percent_of_the_main_value": 19}, "the_compound's_usual_phase": "wurtzite (P6₃mc)", "the_film's_energy_over_that_phase's_crystal_and_the_gases_meV_per_cation": {"r²SCAN+rVV10": 252.2, "r²SCAN": 225.4, "PBEsol": 207.3, "LDA": 204.9}, "energy_of_the_change_from_the_bare_film_eV": {"for": "each pair of charges", "r²SCAN+rVV10": -4.662, "r²SCAN": -4.524, "PBEsol": -4.276, "LDA": -4.608, "methods_agree_on_the_sign": "yes"}}, "r²SCAN+rVV10_stress": {"about": "The film's stress beyond its crystal's, as the mean of its two faces. It's positive where a face would shrink, and x is along the cell's first axis.", "excess_stress_N_per_m": {"xx": -2.36, "yy": -1.71, "xy": -0.51}}, "r²SCAN+rVV10_polarisation": {"the_crystal's_bound_charge_by_formal_charges": "2.96 e on each face of the cell (135 μC/cm²), positive on the top", "opposite_charge_of_the_moved_ions_e": 2, "cations'_mean_shift_against_the_anions_along_x_y_and_the_normal_A": {"in_the_crystal": [0.0, 0.0, 0.64], "in_the_film's_middle": [0.0, 0.0, 0.545]}, "about_that_shift": "The film's is the crystal's, plus the mean change in each middle cation's offset from the centre of the 5 anions that are its nearest in the unstrained crystal.", "that_shift_in_the_middle_along_the_crystal's_as_percent_of_it": 85}, "levels_eV": {"the_top's_vacuum_over_the_bottom's": {"r²SCAN+rVV10": -3.38, "r²SCAN": -3.42, "PBEsol": -3.09, "LDA": -3.06}, "a_triplet's_energy_over_this_state_in_r²SCAN+rVV10": "about 2.0. "}, "r²SCAN+rVV10_structure": {"about": "Coordinations are Hoppe's effective ones, with their weighted bond lengths. An anion's charge is Bader's, with its hydrogens'. A face's anions are those down to 1.2 Å under its outer layer of cations.", "space_group_within_0.05_A": "P1", "its_cut_leaves_two_like_faces": false, "the_crystal": {"coordination": 4.0, "bond_A": 1.949, "bader_charge_e": 1.62, "anions": ["8 N on 4 cations at 1.95 Å, -1.62 e"]}, "layers_of_cations_from_the_top": {"coordination": [3.7, 3.8, 3.9, 3.9, 3.9, 3.8], "bond_A": [1.941, 1.933, 1.939, 1.939, 1.938, 1.922], "bader_charge_e": [1.59, 1.61, 1.63, 1.63, 1.63, 1.64]}, "spacings_between_them_A": [2.581, 2.585, 2.578, 2.578, 2.583], "their_changes_from_the_crystal's_percent": [-0.5, -0.3, -0.6, -0.6, -0.4], "each_face's_anions_and_any_foreign_ones_inside": {"top": ["4 N on 4 cations at 1.97 Å, -1.60 e", "1 NH2 on 1 cation at 1.91 Å, -0.62 e", "1 NH2 on 2 cations at 2.09 Å, -0.55 e"], "bottom": ["2 N on 3 cations at 1.86 Å, -1.56 e", "2 NH on 3 cations at 1.95 Å, -1.08 e"]}, "cell_A": [[6.369, 0.0, 0.0], [3.185, 5.516, 0.0], [0.0, 0.0, 30.9]], "fractional_positions": {"H": "0.2447 0.9972 0.7731; 0.4992 0.7428 0.7730; 0.9958 0.4937 0.7693; 0.1456 0.6435 0.7633; 0.8339 0.3294 0.2269; 0.3336 0.3296 0.2269", "N": "0.3321 0.8302 0.7592; 0.0638 0.5619 0.7470; 0.6556 0.1539 0.6863; 0.6693 0.6633 0.6768; 0.1650 0.1675 0.6768; 0.1764 0.6747 0.6729; 0.8303 0.3293 0.5957; 0.8343 0.8309 0.5929; 0.3320 0.3332 0.5929; 0.3358 0.8344 0.5916; 0.1643 0.1670 0.5099; 0.6661 0.1652 0.5098; 0.6678 0.6637 0.5096; 0.1664 0.6659 0.5095; 0.3330 0.3316 0.4266; 0.8328 0.3314 0.4264; 0.3327 0.8330 0.4261; 0.8324 0.8327 0.4259; 0.1671 0.6631 0.3431; 0.6670 0.6631 0.3430; 0.1646 0.1682 0.3426; 0.6644 0.1682 0.3426; 0.8324 0.8323 0.2617; 0.3324 0.8324 0.2617; 0.8318 0.3335 0.2600; 0.3317 0.3336 0.2600", "Ga": "0.8571 0.8031 0.6980; 0.3048 0.3553 0.6980; 0.3376 0.8359 0.6973; 0.8263 0.3246 0.6849; 0.6644 0.6692 0.6112; 0.6610 0.1599 0.6112; 0.1704 0.1631 0.6112; 0.1700 0.6688 0.6105; 0.8318 0.3315 0.5279; 0.8334 0.8315 0.5273; 0.3323 0.3328 0.5273; 0.3338 0.8327 0.5270; 0.1658 0.1653 0.4442; 0.6666 0.1646 0.4442; 0.1656 0.6665 0.4437; 0.6663 0.6657 0.4437; 0.3319 0.3335 0.3614; 0.8318 0.3334 0.3613; 0.3331 0.8311 0.3597; 0.8330 0.8310 0.3596; 0.1702 0.1567 0.2777; 0.6701 0.1568 0.2776; 0.1605 0.6765 0.2762; 0.6602 0.6765 0.2762"}}, "notes_on_the_results": {"doubts": ["The gap of the film is closed in r²SCAN+rVV10, so electrons may have moved between its faces or into empty states. Its k-mesh is then too coarse, so its energies and the vacuum's step are unsure, and no band edge is given.", "By formal charges, the crystal's polarisation and any moved ions leave over 11 μC/cm² on each face. So its energy and stress include those of the field and the changed polarisation throughout it, and aren't its faces' own."]}, "run_times": ["a crystal's r²SCAN+rVV10 relaxation in VASP, with steps from PET-MAD (4 atoms): 391 s on 8 vCPUs (AMD EPYC).", "a search of the faces with the learned potential PET-MAD, 5 runs (12 to 56 atoms): 56 to 422 s each on 16 vCPUs (AMD EPYC, Intel Xeon).", "a film's r²SCAN+rVV10 relaxation in VASP, with steps from PET-MAD, 3 runs (56 atoms): 1,210 to 2,227 s each on 32 vCPUs (AMD EPYC, Intel Xeon).", "relaxations with the learned potential PET-MAD, 3 runs (12 to 56 atoms): 34 to 39 s each on 8 vCPUs (AMD EPYC).", "a film's single points in VASP, in r²SCAN+rVV10, r²SCAN, PBEsol and the LDA, with Bader's charges by critic2 (56 atoms): 2,457 s on 32 vCPUs (AMD EPYC).", "a film's r²SCAN+rVV10 single point in VASP, as a triplet (56 atoms): 1,507 s on 32 vCPUs (AMD EPYC).", "a crystal's single points in VASP, in r²SCAN+rVV10, r²SCAN, PBEsol and the LDA, with Bader's charges by critic2 (16 atoms): 402 s on 16 vCPUs (AMD EPYC).", "a crystal's single points in VASP, in r²SCAN+rVV10, r²SCAN, PBEsol and the LDA, with Bader's charges by critic2, 2 runs (4 atoms): 160 to 286 s each on 8 vCPUs (AMD EPYC).", "a film's r²SCAN+rVV10 relaxation in VASP, with steps from PET-MAD, 3 runs (12 atoms): 466 to 2,249 s each on 8 vCPUs (AMD EPYC, Intel Xeon).", "a film's single points in VASP, in r²SCAN+rVV10, r²SCAN, PBEsol and the LDA, with Bader's charges by critic2 (12 atoms): 1,601 s on 8 vCPUs (AMD EPYC).", "a film's r²SCAN+rVV10 single point in VASP, as a triplet (12 atoms): 935 s on 8 vCPUs (AMD EPYC).", "a molecule's r²SCAN+rVV10 relaxation in VASP, and its single points in the other functionals (4 atoms): 344 s on 16 vCPUs (Intel Xeon).", "a crystal's one-shot HSE06 single point in VASP, after one in r²SCAN+rVV10 (4 atoms): 320 s on 8 vCPUs (AMD EPYC).", "a crystal's one-shot HSE06 single point in VASP, after one in r²SCAN+rVV10 (16 atoms): 633 s on 16 vCPUs (AMD EPYC)."]}